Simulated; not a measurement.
{"formula": "Ba2LaPd9", "space_group": "R-3m", "property": "electric field gradients and quadrupole couplings", "method": {"name": "r²SCAN", "program": "our DFT code", "known_error": "In our tests on 74 crystals, 83 quadrupole couplings of various elements lay typically 10% from the measured ones, and within 25% four times in five, though small ones can be far off."}, "notes": ["The gradients are for atoms at rest. Vzz is the tensor's principal value of largest size. A coupling is the size of eQVzz/h, for the isotope's tabulated quadrupole moment Q (Stone, IAEA, INDC(NDS)-0833, 2021). A site's number counts its element's sites in the structure's order."], "caution": "Some of these results are doubtful; see the notes after them.", "structure": {"cell": {"a": 5.464, "c": 27.743}, "sites": [["Ba", "6c", 0, 0, 0.1401], ["La", "3a", 0, 0, 0], ["Pd", "3b", 0, 0, 0.5], ["Pd", "6c", 0, 0, 0.3326], ["Pd", "18h", 0.1664, 0.8336, 0.4141]], "relaxed_in": "r²SCAN", "starting_structure": "a calculated one from the Alexandria database"}, "values": {"sites": {"Ba": {"Vzz_1e21_V_per_m2": -0.51, "asymmetry": 0.0, "isotope": "137Ba", "quadrupole_coupling_size_MHz": 2.93, "highest_NQR_line_MHz": 1.47}, "La": {"Vzz_1e21_V_per_m2": 14.6, "asymmetry": 0.0, "Vzz_axis": "along c", "isotope": "139La", "quadrupole_coupling_size_MHz": 72.5, "highest_NQR_line_MHz": 15.5}, "Pd1": {"Vzz_1e21_V_per_m2": -13.5, "asymmetry": 0.0, "isotope": "105Pd", "quadrupole_coupling_size_MHz": 216, "highest_NQR_line_MHz": 64.8}, "Pd2": {"Vzz_1e21_V_per_m2": -6.92, "asymmetry": 0.0, "isotope": "105Pd", "quadrupole_coupling_size_MHz": 110, "highest_NQR_line_MHz": 33.1}, "Pd3": {"Vzz_1e21_V_per_m2": -10.1, "asymmetry": 0.71, "isotope": "105Pd", "quadrupole_coupling_size_MHz": 162, "highest_NQR_line_MHz": 45.0}}}, "ground_state": {"method": "r²SCAN", "program": "our DFT code", "energy_above_hull_meV_per_atom": 19, "magnetic_order": "none"}, "notes_on_the_results": {"notes": ["The gradient at Pd1, Pd2 and Pd3 is what is left of large parts that cancel. In our repeats of gradients over 0.3 × 10²¹ V/m² that passed our other checks, our DFT code's and VASP's sizes differed by over a quarter at 3 of 36 sites of Pd and 12 of 55 of Pt.", "At Ba, Pd1, Pd2 and Pd3, a coarser mesh of k-points may change the gradient by up to a quarter, or by 0.04 × 10²¹ V/m² where it is small."]}, "run_times": {"this_property": ["Our DFT code, r²SCAN single point with electric field gradients (12 atoms, 864 k-points): 15 s on 16 vCPUs (AMD EPYC).", "Our DFT code, r²SCAN single point with electric field gradients (12 atoms, 400 k-points): 31 s on 4 vCPUs (AMD EPYC).", "Together these used 6.1 vCPU-minutes."]}}